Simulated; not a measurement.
{"formula": "CaPtAu2Ga4", "space_group": "R-3m", "property": "Mössbauer parameters", "of": {"nucleus": "197Au"}, "method": {"name": "r²SCAN", "program": "dft", "known_error": "Those of linear gold(I) were 11 to 38% too small, and those of square-planar gold(III) up to 1.9 mm/s off, most of all where the measured one is near zero."}, "notes": ["Spin–orbit coupling is left out, which can move the gradients at and beside Pt and Au. In our tests it moved some heavy elements' by next to nothing, and Bi's in Bi₂Se₃ by over half.", "The line was fitted to shifts from −1.47 to +2.45 mm/s, so one outside that range may be further off."], "values": {"sites": {"Au": {"isomer_shift_mm_per_s": null, "quadrupole_splitting_mm_per_s": 3.05, "Vzz_1e21_V_per_m2": 28.7, "asymmetry": 0, "Vzz_axis": "along c"}}}, "structure": {"cell": {"a": 4.303, "c": 29.478}, "sites": [["Ca", "3a", 0, 0, 0], ["Pt", "3b", 0, 0, 0.5], ["Au", "6c", 0, 0, 0.2707], ["Ga", "6c", 0, 0, 0.139], ["Ga", "6c", 0, 0, 0.4132]], "relaxed_in": "r²SCAN", "starting_structure": "a calculated one from the Alexandria database"}, "ground_state": {"method": "r²SCAN", "program": "dft", "energy_above_hull_meV_per_atom": 117, "magnetic_order": "none"}, "notes_on_the_results": {"notes": ["The parameters are for atoms at rest. Velocities are for the γ ray of 77.3 keV. The splitting has the sign of eQVzz, for the ground level's tabulated quadrupole moment Q of +547 mb (Stone, IAEA, INDC(NDS)-0833, 2021).", "At Au the isomer shift comes out as +6.18 mm/s.", "By Löwdin's projections in the DFT code, Au's d orbitals hold 9.64 electrons, and dxy + dx²−y² − (dxz + dyz)/2 − dz² is −0.09, with z along the axis of Vzz. These counts move charge from anions to cations, so they compare only between sites with like neighbours, and to about 0.03 electron. A positive imbalance makes Vzz more positive, but uneven p orbitals, which aren't counted, often outweigh it.", "The isomer shift is against a source in Pt, from the density at the nucleus by a straight line that is fitted to the measured shifts of 12 sites. It misses those by nearly a fifth of their range, so the shift isn't given as a value."]}, "run_times": {"this_property": ["r²SCAN single point with electric field gradients (8 atoms, 2,700 k-points): 61 s on 4 vCPUs (Intel Xeon).", "r²SCAN single point with electric field gradients on a coarser k-mesh as a check (8 atoms, 1,350 k-points): 32 s on 4 vCPUs (Intel Xeon).", "r²SCAN single point (8 atoms, 722 k-points): 35 s on 4 vCPUs (Intel Xeon).", "Together these used 8.5 vCPU-minutes."]}}